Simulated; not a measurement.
{"formula": "Sr2InBiP", "space_group": "P2_1/m", "property": "electric field gradients and quadrupole couplings", "method": {"name": "r²SCAN+rVV10", "program": "dft", "known_error": "In our tests on 74 crystals, 83 quadrupole couplings of various elements lay typically 10% from the measured ones, and within 25% four times in five, though small ones can be far off."}, "notes": ["The gradients are for atoms at rest. Vzz is the tensor's principal value of largest size. A coupling is the size of eQVzz/h, for the isotope's tabulated quadrupole moment Q (Stone, IAEA, INDC(NDS)-0833, 2021, and for Bi arXiv:2503.19488). A site's number counts its element's sites in the structure's order. The gradients are calculated with harder PAW data than usual, which can change the gradients at elements other than Bi by about a tenth.", "Spin–orbit coupling is left out, which can move the gradients at and beside In and Bi. In our tests it moved some heavy elements' by next to nothing, and Bi's in Bi₂Se₃ by over half."], "caution": "Some of these results are doubtful; see the notes after them.", "structure": {"cell": {"a": 7.984, "b": 4.477, "c": 9.778, "beta": 107.17}, "sites": [["Sr", "2e", 0.1958, 0.25, 0.4654], ["Sr", "2e", 0.207, 0.25, 0.8904], ["In", "2e", 0.4967, 0.25, 0.3001], ["Bi", "2e", 0.7413, 0.25, 0.8237], ["P", "2e", 0.8165, 0.25, 0.3198]], "relaxed_in": "r²SCAN+rVV10", "starting_structure": "a calculated one from the Alexandria database"}, "values": {"sites": {"Sr1": {"Vzz_1e21_V_per_m2": -1.62, "asymmetry": 0.78, "isotope": "87Sr", "quadrupole_coupling_size_MHz": 11.9, "highest_NQR_line_MHz": 1.89}, "Sr2": {"Vzz_1e21_V_per_m2": 8.48, "asymmetry": 0.16, "isotope": "87Sr", "quadrupole_coupling_size_MHz": 62.5, "highest_NQR_line_MHz": 10.4}, "In": {"Vzz_1e21_V_per_m2": -12.8, "asymmetry": 0.42, "isotope": "115In", "quadrupole_coupling_size_MHz": 240, "highest_NQR_line_MHz": 39.3}, "Bi": {"Vzz_1e21_V_per_m2": -41.5, "asymmetry": 0.07, "Vzz_axis": "at 88° to its shortest bond (to In)", "isotope": "209Bi", "quadrupole_coupling_size_MHz": 424, "highest_NQR_line_MHz": 70.6}, "P": {"Vzz_1e21_V_per_m2": 5.87, "asymmetry": 0.32}}}, "ground_state": {"method": "r²SCAN+rVV10", "program": "dft", "energy_above_hull_meV_per_atom": 110, "magnetic_order": "none"}, "notes_on_the_results": {"notes": ["By Löwdin's projections, Bi's p orbital along the axis of Vzz holds 1.39 electrons, and the two across it 1.13 each on average. These counts move charge from anions to cations, so they compare only between sites with like neighbours, and to about 0.03 electron. In our tests such counts followed large changes of a gradient, but not always those of about 10%.", "At Sr1, Sr2, In and P, a coarser mesh of k-points may change the gradient by up to a quarter, or by 0.04 × 10²¹ V/m² where it is small."]}, "run_times": {"this_property": ["r²SCAN+rVV10 single point with electric field gradients, 2 runs (10 atoms, 800 eV cutoff): 52 s (540 k-points) and 91 s (1,188 k-points) on 16 vCPUs (AMD EPYC).", "r²SCAN+rVV10 single point (10 atoms, 280 k-points): 19 s on 16 vCPUs (AMD EPYC).", "Together these used 43 vCPU-minutes."]}}